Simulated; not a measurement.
{"formula": "In2GeS", "space_group": "I-42d", "property": "Pockels effect", "method": {"name": "r²SCAN perturbation theory for χ⁽²⁾, the Raman tensors and the Born charges, and r²SCAN+rVV10 finite displacements for the vibrations at Γ, in a clamped cell at 0 K and at low optical frequency", "program": "The DFT code, with our own scripts for combining those by Veithen, Gonze and Ghosez's formula", "known_error": "The error of these figures isn't known, since our tests against measurement counted no such run."}, "caution": "Some of these results are doubtful; see the notes after them.", "values": {"largest_r_pm_per_V": null, "largest_n3r_pm_per_V": null, "largest_n3r_over_the_permittivity_along_the_field_pm_per_V": null}, "structure": {"cell": {"a": 5.979, "c": 12.264}, "sites": [["In", "8d", 0.2425, 0.25, 0.125], ["Ge", "4a", 0, 0, 0], ["S", "4b", 0, 0, 0.5]], "relaxed_in": "r²SCAN+rVV10", "starting_structure": "a calculated one from the Alexandria database"}, "ground_state": {"method": "r²SCAN+rVV10", "program": "dft", "energy_above_hull_meV_per_atom": 33, "magnetic_order": "none"}, "notes_on_the_results": {"notes": ["This run failed a check, so its figures are only in these notes, as calculated, and aren't given as values. In r²SCAN+rVV10 the least direct gap is only 0.40 eV, under our limit of 0.7 eV, below which a response of third order depends strongly on the gap, and may not be converged.", "The electrons' response keeps r²SCAN's own gap, which is about 0.4 eV on its k-mesh, though a mesh can miss the band edges. The cell is clamped, as above its acoustic resonances, so the part that a piezoelectric strain adds is left out.", "r in pm/V, with its electrons' and its ions' parts in brackets, and x, y and z along a, b and c: r₆₃ = +5.42 (+6.09, −0.68), r₄₁ = +4.46 (+5.30, −0.83), and symmetry gives the rest.", "The largest coefficient for any polarisation of the light and direction of the field is 5.61 pm/V, for light polarised at θ = 63° from z and φ = 45° from x, and a field at θ = 40° from z and φ = 45° from x. The clamped permittivity along that field is 17.5.", "Of that coefficient, taken as positive, the electrons give +6.46 pm/V and the ions −0.85. The ions' largest parts come from the vibrations at 229 cm⁻¹ (−0.50 pm/V, with its kinetic energy 56% on S, 27% on In and 17% on Ge), 248 cm⁻¹ (−0.36 pm/V, with 63% on Ge and 37% on In) and 76 cm⁻¹ (−0.31 pm/V, with 80% on In and 15% on Ge).", "The electrons' refractive index n at low frequency is 3.368 for light polarised across c and 3.612 along it. A field E changes the refractive index n by −n³rE/2.", "The product n³r reaches 227 pm/V, for light polarised at θ = 55° from z and φ = 45° from x, and a field at θ = 49° from z and φ = 45° from x. There n is 3.444 and r is 5.54 pm/V, of which the electrons give +6.44 pm/V and the ions −0.89. The ions' largest parts come from the vibrations at 229 cm⁻¹ (−0.69 pm/V, with its kinetic energy 56% on S, 27% on In and 17% on Ge) and 251 cm⁻¹ (+0.36 pm/V, with 40% on Ge, 39% on S and 20% on In).", "The ratio of n³r to the clamped permittivity along the field reaches 13.5 pm/V, for light polarised at θ = 50° from z and φ = 45° from x, and a field at θ = 62° from z and φ = 45° from x. There n is 3.461, the clamped permittivity is 16.5, and r is 5.39 pm/V, of which the electrons give +6.30 pm/V and the ions −0.91. The ions' largest parts come from the vibrations at 229 cm⁻¹ (−0.83 pm/V, with its kinetic energy 56% on S, 27% on In and 17% on Ge) and 251 cm⁻¹ (+0.43 pm/V, with 40% on Ge, 39% on S and 20% on In).", "The remaining notes are on the crystal's structure and ground state.", "In r²SCAN+rVV10, a gap as narrow as this crystal's is often half the real one, or less."]}, "run_times": {"this_property": ["r²SCAN DFPT Raman tensors and χ⁽²⁾ with their ground state (8 atoms, 4×4×4 k-mesh, 7×7×7 k-mesh for the density and further k-points of its own for the field's response): 12 min on 16 vCPUs (AMD EPYC).", "r²SCAN+rVV10 finite-difference Γ-point phonons with their ground state (8 atoms, 200 k-points): 54 s on 16 vCPUs (AMD EPYC).", "r²SCAN DFPT permittivity and Born charges with their ground state (8 atoms, 200 k-points, further k-points of its own for the field's response): 33 s on 16 vCPUs (AMD EPYC).", "Together these used 3.5 vCPU-hours."]}}